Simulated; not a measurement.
{"formula": "Cu3ScS3", "space_group": "R-3", "property": "band gap under pressure", "method": {"name": "r²SCAN, from cells of slightly less and more volume with the shape and atoms relaxed, at 0 K", "program": "dft", "known_error": "In our tests of r²SCAN on nine mostly stiff crystals without moments, the gap's dE/d ln V was on average 1.0 eV from the measured one and its dE/dP 7 meV per GPa, though a soft crystal's error per GPa can be many times that."}, "notes": ["The remaining notes are on the crystal's structure and ground state.", "r²SCAN puts Cu's and Ag's filled d levels too high, so such a compound's gap is typically 0.6 to 1.1 eV too narrow, and can close."], "caution": "Some of these results are doubtful; see the notes after them.", "structure": {"cell": {"a": 6.534, "c": 18.449}, "sites": [["Cu", "18f", 0.0001, 0.335, 0.1239], ["Sc", "6c", 0, 0, 0.3337], ["S", "18f", 0.0014, 0.3388, 0.9204]], "relaxed_in": "r²SCAN", "starting_structure": "a calculated one from the Materials Project"}, "values": {"gap_slope_with_pressure_meV_per_GPa": -5.3, "gap_slope_with_log_volume_eV": 0.47, "least_direct_gap_slope_with_log_volume_eV": -0.12, "hydrostatic_bulk_modulus_GPa": 89.3}, "ground_state": {"method": "r²SCAN", "program": "dft", "energy_above_hull_meV_per_atom": 10, "band_gap_eV": 1.2, "magnetic_order": "none"}, "notes_on_the_results": {"notes": ["With 2% less and more volume (steps of 0.02 in ln V), and the shape and atoms relaxed, the pressure changes by +1.86 and −1.71 GPa, which is a bulk modulus of 89.3 GPa. Each 1% of volume changes a by 0.33% and c by 0.34%.", "The r²SCAN gap changes by −8 meV when squeezed and by +11 meV when stretched, so dE/d ln V is 0.47 eV and dE/dP is −5.3 meV per GPa.", "The least direct gap changes by +2 meV when squeezed and by −3 meV when stretched, so its dE/d ln V is −0.12 eV and its dE/dP is 1.4 meV per GPa.", "A slope of under 1 eV in the volume is within the method's error, so even its sign is unsure."]}, "run_times": {"this_property": ["r²SCAN relaxation in a fixed cell, 5 runs (14 atoms, 196 k-points): from 9 s (1 step) to 19 s (4 steps) on 16 vCPUs (AMD EPYC), summing to 69 s.", "r²SCAN single point with band energies, 3 runs (14 atoms, 50 k-points, bands at 39 k-points): 14 to 15 s each on 4 vCPUs (AMD EPYC), summing to 44 s.", "Together these used 21 vCPU-minutes."]}}